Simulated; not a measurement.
{"fragment": "Rh(acac)(CO)2", "formula": "RhC7H7O4", "covered_by": "H*, 8 in the cell, or 5.1 a nm²", "abbreviations": {"acac": "acetylacetonate, C5H7O2"}, "face": "Rh(111)", "about": "Part of a network of reactions for the thermal atomic layer deposition of Rh on itself. The slab was cut from the crystal at rev-vdW-DF2's lattice (a = 3.811 Å), and is 6.6 Å thick, with its lowest 50% of atoms held. In rev-vdW-DF2's tests of this slab with Cl, CO and an adatom, a finer k-mesh than the energies' moved an energy of adsorption by up to 0.01 eV (0.6%), a wider cell (where the site was the same) by 0.04 eV (2.1%), and more held layers by 0.06 eV (3.0%), where the percentages are of those energies' mean size. The clean slab has no moment in rev-vdW-DF2, but r²SCAN+rVV10 has a magnetic state that is 3 meV an atom lower, which isn't used.", "method": "Plane-wave PAW DFT in our DFT code. rev-vdW-DF2 made the structures and vibrations, from starts that learned potentials proposed, and r²SCAN+rVV10, optB88-vdW and RPBE are single points on those structures. optB88-vdW is close kin to rev-vdW-DF2, so their agreement shows little. RPBE has no dispersion, so it binds large fragments too weakly, to the slab and to each other. A star marks what is adsorbed. Energies are electronic, with no zero-point energy unless they say so. PET-MAD ran with D3 dispersion. The slab is Rh100, with its lowest 50 atoms held, in a cell of 1.57 nm² by 25 Å, with a dipole correction. Its k-mesh is 2×2 shifted for structures and 3×3 for energies, which are extrapolated from a Gaussian smearing of 0.2 eV. Each energy had a search for lower electronic states. rev-vdW-DF2's also tested for a magnet, and the other methods have spin only where it found one. In a bond or a structure the slab's atoms are marked (s) and the layer's (l), and z is from the slab's highest atom under the layer alone. Atoms count as bonded within 1.22 times the sum of their covalent radii plus 0.1 Å, and hollows of different stacking aren't told apart. Wavenumbers are with the slab held still, so by the reduced mass the stretch of a bond to one of its atoms is too low, by up to about half where that atom is much the lighter. The layer is held still too, so the stretch of a heavy atom's bond to one of its light atoms can be several times too low. The layer's copies are spectators, and whatever the equation names is added to them. Every structure has that same count, which stay whole on the slab but are arranged anew, and its energy is taken against the layer alone, as its own search arranged it, which needn't be the lowest way. What is added can squeeze the spectators into the rest of a small cell, which can cost more than on a wide face at this coverage. Only a metal atom that is added, bare or in a complex, may bond to spectators, and not if one of its ligands is their like. Any other bond to one counts as another species, and so as another step. Whether such a layer would form, or last at a process's temperature, isn't tested here.", "the_layer_alone_in_rev-vdW-DF2": {"copies_by_their_bonds": {"H to 3 Rh": 8}}, "known_errors": ["Against 9 binding energies of H, O and small molecules on Ru, Rh and Ir, derived from measurements, the mean absolute error was 0.33 eV (29% of the mean size) in rev-vdW-DF2, 0.49 (43%) in r²SCAN+rVV10, 0.33 (29%) in optB88-vdW and 0.29 (25%) in RPBE. In rev-vdW-DF2, all of them were too strong. RPBE's error is mostly that of NH₃ and two alkanes, which it binds too weakly or not at all. In rev-vdW-DF2, 7 differences between them of over 0.2 eV (0.61 on average) were 25% off, and 100% had the right sign. So rev-vdW-DF2 missed our pass mark (0.2 eV and 25%, with differences under 50% off and 85% right in sign). Trends between faces are barely tested. No measured case had a halogen, a precursor or a large ligand, or was on Mo or a compound.", "In all 26 whole reactions that were checked against tabulated enthalpies (of metal halides, carbonyls and RuO₄), all four methods put the way from the gaseous precursor to the film too far uphill, by a mean 1.6 to 1.9 eV a molecule (47% to 57% of the mean size). Their spread doesn't show this error, and how it's shared among the steps is unknown.", "That check is of clean faces. Among spectators only two values were checked, water's binding among O on Ru and CO's barrier to burning among O on Rh (with 0.44 of a layer, against the measured 0.5), and the mean absolute error was 0.18 eV (20% of the mean size) in rev-vdW-DF2, 0.33 (37%) in r²SCAN+rVV10, 0.18 (21%) in optB88-vdW and 0.27 (30%) in RPBE. These are too few for a pass.", "A lower arrangement may exist. A fragment that is no step's reactant has seldom had such a start.", "Of 161 random states and tops on covered faces, a search twice as long from another seed found one lower by over 0.1 eV for 29 (18%), by 1.12 eV at most, and only a higher one for 25. It found one for 1 of the 2 that had none.", "In 14 random cases with no spin in the narrower cells, VASP's r²SCAN+rVV10 gave the saddles' heights over their two ends within 0.008 eV of this program's on average (1.0% of their mean size), and 0.04 eV at worst."], "search": "The learned potential PET-MAD relaxed 56 starts, and then 48 changes to the lowest. The starts brought the free molecule down onto the layer or into a hole in it, or took its poses from the clean face, so a lower form may lie behind a barrier. Another learned potential relaxed the lowest again. DFT relaxed 4 of the proposed structures.", "reaction": "Rh(acac)(CO)2(g) → Rh(acac)(CO)2*", "its_energy_eV": {"covered": {"rev-vdW-DF2": -3.17, "r²SCAN+rVV10": -3.82, "optB88-vdW": -3.21, "RPBE": -0.67, "range": "3.15 eV, 116% of their mean size (0.65 eV without RPBE)", "signs": "agree"}, "clean": {"rev-vdW-DF2": -3.27, "r²SCAN+rVV10": -3.95, "optB88-vdW": -3.27, "RPBE": -0.67}}, "rise_from_the_clean_face_eV": {"rev-vdW-DF2": 0.1, "r²SCAN+rVV10": 0.12, "optB88-vdW": 0.06, "RPBE": 0.01, "range": "0.11 eV, of values near zero (0.06 eV without RPBE)", "signs": "too near zero to tell"}, "entrance": "PET-MAD pressed the molecule through the layer onto the slab and lifted it off in several ways, and DFT relaxed only the highest point of the lowest one or two, with the height of its centre held and springs that keep its bonds from stretching far, which can raise it. A point whose layer then moved by over 0.8 Å is passed over, so the easiest way in may be lower. It lay 2.9 Å from the slab, and at -0.90 eV against the free molecule in rev-vdW-DF2. So no clear barrier over the gas was seen, but the potential may hide one further in.", "in_rev-vdW-DF2": {"bonded": "Rh to 3 Rh; C to 1 Rh (×3)", "bonded_on_the_clean_face": "Rh to 3 Rh; C to 1 Rh (×4); O to 1 Rh", "bonds_to_the_slab_Å": {"Rh1–Rh(s)": [2.53, 2.68, 2.81], "C8–Rh(s)": [2.26], "C16–Rh(s)": [1.94], "C18–Rh(s)": [1.95]}, "own_bonds_Å": {"C2–C6": 1.5, "Rh1–O7": 2.13, "C6–O7": 1.27, "C6–C8": 1.45, "C8–C10": 1.46, "C10–C11": 1.5, "Rh1–O15": 2.11, "C10–O15": 1.27, "Rh1–C16": 2.03, "C16–O17": 1.18, "Rh1–C18": 2.04, "C18–O19": 1.18}, "bader_charge_e": -0.25, "bader_charges_e": {"Rh1": 0.62, "C2": 0.0, "C6": 0.78, "O7": -1.09, "C8": -0.12, "C10": 0.81, "C11": 0.0, "O15": -1.08, "C16": 0.84, "O17": -1.08, "C18": 0.84, "O19": -1.08}, "work_function_eV": {"the_layer_alone": 5.48, "with_it": 5.02}, "wavenumbers_cm-1": "42 55 58 73 84 93 107 136 145 148 155 161 206 216 217 236 243 271 364 384 388 412 422 440 456 492 494 563 598 655 823 896 912 968 976 994 1001 1156 1200 1331 1335 1354 1392 1401 1418 1419 1450 1490 1804 1820 2924 2924 2991 2995 3033 3037 3043", "to_the_nearest_spectators_Å": ["H9–H(l) 2.73", "H4–H(l) 3.14", "H5–H(l) 3.18"], "structure_Å": "Rh1 0.00 0.00 2.13; C2 -4.10 -1.26 3.16; H3 -4.13 -1.18 4.26; H4 -5.07 -0.91 2.76; H5 -3.95 -2.32 2.90; C6 -2.95 -0.43 2.67; O7 -1.81 -0.98 2.68; C8 -3.18 0.97 2.36; H9 -4.20 1.30 2.59; C10 -2.18 1.96 2.77; C11 -2.67 3.29 3.27; H12 -2.83 3.20 4.36; H13 -3.62 3.58 2.80; H14 -1.91 4.06 3.10; O15 -0.94 1.73 2.89; C16 0.81 -1.85 2.01; O17 1.17 -2.55 2.89; C18 1.82 0.93 2.13; O19 2.42 1.32 3.07; Rh(s) 0.56 -1.65 0.09; Rh(s) -0.81 0.76 -0.14; Rh(s) 1.88 0.77 0.18; Rh(s) -3.44 0.75 0.13; H(l) -6.14 2.32 0.95; H(l) -7.49 -0.06 0.97; H(l) -4.84 -4.68 0.96"}, "run_times": ["a search for a fragment's layers with the learned potential PET-MAD (137 atoms): 1,607 s on 16 vCPUs (AMD EPYC).", "anneals by molecular dynamics, and relaxations with a learned potential, and not DFT (108 atoms): 67 s on one shared H100.", "relaxations with a learned potential, and not DFT, 2 runs (108 to 127 atoms): 1 to 3 s each on one shared H100.", "rev-vdW-DF2 relaxation of a slab in our DFT code, 8 runs (108 to 127 atoms): 54 to 432 s each on 16 vCPUs (AMD EPYC, Intel Xeon).", "rev-vdW-DF2 single point on a slab in our DFT code, with a search for lower electronic states, 5 runs (108 to 127 atoms): 47 to 1,111 s each on 16 vCPUs (AMD EPYC).", "a search for a fragment's poses with the learned potential PET-MAD (119 atoms): 940 s on 16 vCPUs (AMD EPYC).", "a search for a fragment's poses among spectators with the learned potential PET-MAD, 2 runs (127 atoms): 1,165 to 1,590 s each on 16 vCPUs (AMD EPYC).", "r²SCAN+rVV10 single point on a slab in our DFT code, with a search for lower electronic states, 3 runs (108 to 127 atoms): 335 to 398 s each on 16 vCPUs (AMD EPYC).", "optB88-vdW single point on a slab in our DFT code, with a search for lower electronic states, 3 runs (108 to 127 atoms): 99 to 122 s each on 16 vCPUs (AMD EPYC).", "RPBE single point on a slab in our DFT code, with a search for lower electronic states, 3 runs (108 to 127 atoms): 66 to 127 s each on 16 vCPUs (AMD EPYC).", "rev-vdW-DF2 force constants of an adsorbate by finite differences in our DFT code, 4 runs (127 atoms): 708 to 1,256 s each on 16 vCPUs (AMD EPYC).", "rev-vdW-DF2 relaxation with a molecule's height held in our DFT code, with the learned potential PET-MAD choosing the steps (127 atoms): 274 s on 16 vCPUs (AMD EPYC)."]}